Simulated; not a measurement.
{"formula": "CsGdS4", "space_group": "P4/nbm", "property": "band gap", "method": {"name": "HSE06, without phonons or spin–orbit coupling", "program": "dft", "known_error": "In our tests on 150 semiconductors to which it gave 1 to 4 eV, HSE06 missed the measured gap by 0.3 eV on average, and was up to about 1 eV too narrow in ionic ones."}, "notes": ["HSE06's band edges were sought on its k-mesh, at points where the ground state's bands lie at or near their edges, and where its own levels pointed to a narrower gap. So a place that symmetry doesn't fix is usually taken from those bands, and is only rough.", "HSE06 with spin–orbit coupling isn't set up here for magnets.", "Coordinates of k are in the reciprocal axes of the conventional cell.", "The remaining notes are on the crystal's structure and ground state.", "r²SCAN+rVV10 can choose the wrong magnetic order, or give one to a crystal that really has none."], "values": {"band_gap_eV": 2.07, "gap_type": "indirect", "valence_top_at": "Γ", "conduction_bottom_at": "near k = (0.29, 0.29, 0)", "least_direct_gap_eV": 2.31, "least_direct_gap_at": "Γ", "band_gap_with_spin_orbit_eV": null}, "structure": {"origin_choice": 2, "cell": {"a": 5.98, "c": 8.596}, "sites": [["Cs", "2a", 0.25, 0.25, 0], ["Gd", "2b", 0.25, 0.25, 0.5], ["S", "8m", 0.1256, 0.8744, 0.3103]], "relaxed_in": "r²SCAN+rVV10", "starting_structure": "a calculated one, made by putting other elements into a structure from the Materials Project or the Crystallography Open Database and relaxing it with the learned potential PET-OMat"}, "ground_state": {"method": "r²SCAN+rVV10", "program": "dft", "energy_above_hull_meV_per_atom": 6, "band_gap_eV": 1.43, "magnetic_order": "antiferromagnetic"}, "run_times": {"this_property": ["HSE06 single point with band energies (12 atoms, 32 k-points, bands at 1 k-point, spin-polarised): 32 s on 16 vCPUs (AMD EPYC)."]}}